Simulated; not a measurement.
{"formula": "ScNpZrO6", "space_group": "P4_2nm", "property": "effective masses", "method": {"name": "r²SCAN without spin–orbit coupling or phonons, as the bare bands' conductivity masses, averaged over each edge's carriers at 300 K", "program": "The DFT code and BoltzTraP2 26.3.1"}, "notes": ["A carrier's mass is the harmonic mean over directions.", "The distance to the next band is the least at one k-point, among the states within 0.1 eV of the edge.", "A density-of-states mass is that of one band with both spins which would hold as many carriers.", "The moments are held in their order, which a real crystal may have lost at 300 K. Another order, even of nearly the same energy, can halve or double a heavy mass.", "Values are capped at 50 mₑ. A heavier mass is only rough, and the interpolation's noise can make it far too light.", "In reality an actinide's 5f bands are much changed by spin–orbit coupling and by correlation, which are left out, so the figures for any edge that is made of them are only a rough guide.", "Coordinates of k are in the reciprocal axes of the conventional cell.", "The remaining notes are on the crystal's structure and ground state.", "A partly filled 5f shell has several states in r²SCAN, and a calculation can end in one that is up to 0.1 eV per atom above the lowest, with another gap and another ranking of the magnetic orders.", "The ground state's moments on neptunium are the spins alone, without the orbital moments that spin–orbit coupling brings. The real moments on neptunium, and their order, may be quite different, or they may vanish.", "r²SCAN puts the filled 5f levels of neptunium too high and the empty ones too low, so the real gap may be much wider than r²SCAN's, as it was by 1.5 to 2 eV in our tests of three dioxides.", "With spin–orbit coupling a gap in r²SCAN is usually too narrow, so it needn't be nearer the real one than the gap without.", "r²SCAN can choose the wrong magnetic order, or give one to a crystal that really has none."], "caution": "Some of these results are doubtful; see the notes after them.", "values": {"electron_mass_mₑ": 4.8, "electron_masses_by_direction_mₑ": {"in the ab plane": 8.8, "along c": 2.5}, "electron_density_of_states_mass_mₑ": 3.3, "effective_density_of_conduction_states_at_300_K_per_cm3": 1.5e+20, "conduction_bottom_at": "Γ", "distance_to_the_next_conduction_band_of_its_spin_eV": 0.13, "distance_to_the_conduction_bottom_of_the_other_spin_eV": 0.62, "hole_mass_mₑ": 14, "hole_masses_by_direction_mₑ": {"in the ab plane": 9.4, "along c": "over 50"}, "hole_density_of_states_mass_mₑ": 18, "effective_density_of_valence_states_at_300_K_per_cm3": 1.9e+21, "valence_top_at": "near k = (0.24, 0.24, 0.04)", "distance_to_the_next_valence_band_of_its_spin_eV": 0.0, "distance_to_the_valence_top_of_the_other_spin_eV": 1.58}, "structure": {"cell": {"a": 4.922, "c": 9.864}, "sites": [["Sc", "2a", 0, 0, 0], ["Np", "2a", 0, 0, 0.3358], ["Zr", "2a", 0, 0, 0.6732], ["O", "4c", 0.1873, 0.1873, 0.8351], ["O", "4c", 0.1909, 0.1909, 0.5041], ["O", "4c", 0.1934, 0.1934, 0.1687]], "relaxed_in": "r²SCAN", "starting_structure": "a calculated one from the Alexandria database"}, "ground_state": {"method": "r²SCAN", "program": "dft", "energy_above_hull_meV_per_atom": 55, "magnetic_order": "ferromagnetic", "kind_of_order_is_decided_in_this_method": false}, "notes_on_the_results": {"notes": ["Holes, whose edge lies at a point near k = (0.24, 0.24, 0.04): 9.40 mₑ in the ab plane and 490 along c, with a harmonic mean of 14.0. Their density-of-states mass, that of one band with both spins which would hold as many carriers as all their valleys do, is 17.9 mₑ. At the edge's own wavevector, the next band of its spin lies 0.12 eV lower. Among the states within 0.1 eV of the edge, that vertical distance falls to zero. The other spin's edge lies about 1.58 eV lower.", "The gap of these bands, 1.02 eV, is well under HSE06's, 3.16, so their edges may be other states than the real ones, or have other shapes.", "The remaining notes are on the crystal's structure and ground state.", "The magnetic order is undecided, since the lowest states are too close to rank with confidence.", "The gap depends on the order: in r²SCAN and on the same k-points, another state, with opposed spins and no net moment, has a gap that is 0.09 eV wider."], "on_the_method": {"known_error": "We have no test on magnets or on bands as narrow as its electrons' and holes', whose masses depend strongly on the functional, and whose real carriers often hop as small polarons."}}, "run_times": {"this_property": ["r²SCAN single point with band energies, 6 runs (18 atoms, 200 k-points, spin-polarised): from 37 s (bands at 2 k-points) to 3.4 min (bands at 320 k-points) on 16 vCPUs, summing to 9.2 min.", "BoltzTraP2, band interpolation and Boltzmann transport (18 atoms, 8 bands, 226 irreducible k-points): 7 s on 4 vCPUs (AMD EPYC).", "Together these used 2.5 vCPU-hours."]}}